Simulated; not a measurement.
{"formula": "RbAcTe4", "space_group": "P4/nbm", "property": "relaxed structure and formation energy", "method": {"name": "r²SCAN+rVV10", "program": "dft", "known_error": "On compounds with a large volume per atom in our tests, it missed measured formation enthalpies by 0.06 eV per atom and volumes by 1.7% on average."}, "notes": ["A learned potential took the relaxation's first steps, and DFT finished it. No distortion of lower symmetry was looked for, except any that an order of spins or orbitals brings, so the crystal may be unstable against one.", "The values with spin–orbit coupling rest on a further run, with no atom moved. All the others leave it out.", "The hull is built from a list of measured and predicted phases of these elements, in the same method. Most of those were relaxed by a learned potential and then loosely by DFT, which in a few left the potential's cell as it was.", "The formation energy is relative to bcc Rb, fcc Ac and trigonal Te.", "Our list of phases has no other structure of this formula, so none was compared.", "Actinium has no stable isotope, so this crystal is radioactive.", "Without spin–orbit coupling, a narrow gap in r²SCAN+rVV10 of a compound of Sb, Te, Hg or Tl can be too wide as well as too narrow."], "values": {"formation_energy_eV_per_atom": -1.201, "energy_above_hull_meV_per_atom": 11, "cohesive_energy_eV_per_atom": 3.65, "band_gap_eV": 0.79, "gap_is_direct": false, "least_direct_gap_eV": 1.44, "density_g_per_cm3": 5.86, "volume_Å3_per_atom": 38.85, "magnetic_order": "none", "formation_energy_with_spin_orbit_eV_per_atom": -1.194, "band_gap_with_spin_orbit_eV": 0.72, "least_direct_gap_with_spin_orbit_eV": 1.3, "dimensions_of_bonding": 3, "is_polar": false, "nearest_neighbours_Å": {"Te–Te": 2.79, "Ac–Te": 3.42, "Rb–Te": 3.77}, "neighbours": {"Rb": "8 Te at 3.77 Å", "Ac": "8 Te at 3.42 Å [AcTe₈ square antiprism]", "Te": "1 Te at 2.79 Å, 2 Ac at 3.42 Å and 2 Rb at 3.77 Å"}, "lowest_mixture_of_other_formulas": [{"formula": "AcTe2", "space_group": "P4bm", "share_of_atoms": 0.5, "formation_energy_eV_per_atom": -1.687, "structure_is_by_analogy": true}, {"formula": "Rb2Te5", "space_group": "C2/m", "share_of_atoms": 0.292, "formation_energy_eV_per_atom": -0.642, "structure_is_from": "the Materials Project"}, {"formula": "Rb2Te3", "space_group": "Pnma", "share_of_atoms": 0.208, "formation_energy_eV_per_atom": -0.872, "structure_is_from": "the Materials Project"}], "energy_above_that_mixture_meV_per_atom": 11}, "structure": {"origin_choice": 2, "cell": {"a": 7.121, "c": 9.195}, "sites": [["Rb", "2a", 0.25, 0.25, 0], ["Ac", "2b", 0.25, 0.25, 0.5], ["Te", "8m", 0.1114, 0.8886, 0.2792]], "relaxed_in": "r²SCAN+rVV10", "before_relaxation": {"source": "a calculated one from the Alexandria database", "space_group": "P4/nbm", "origin_choice": 2, "cell": {"a": 7.143, "c": 9.508}, "sites": [["Rb", "2a", 0.25, 0.25, 0], ["Ac", "2b", 0.25, 0.25, 0.5], ["Te", "8m", 0.1101, 0.8899, 0.2848]]}}, "notes_on_the_results": {"notes": ["Through its 8 Te, Ac shares edges with 4 Ac. That count leaves out Rb.", "The relaxed crystal is itself among the listed phases, one built by analogy with a form of RbPrTe₄.", "No moments survive from a start with parallel spins.", "The band gap is indirect, from Γ to a point near k = (0.29, 0.25, 0.04). The least direct gap lies at a point near k = (0.25, 0.25, 0). Here k is in the reciprocal axes of the conventional cell."]}, "run_times": {"relaxation_and_ground_state": ["The learned potential PET-MAD, first guess at the structure, which DFT may not use (12 atoms): 14 s on 4 vCPUs (Intel Xeon).", "r²SCAN+rVV10 single point, 3 runs (12 atoms): from 32 s (36 k-points) to 83 s (36 k-points, spin-polarised) on 4 vCPUs (Intel Xeon), summing to 2.9 min.", "r²SCAN+rVV10 relaxation, 2 runs (12 atoms): 29 s (96 k-points, 2 steps) and 1.7 min (36 k-points, 10 steps) on 16 vCPUs (Intel Xeon).", "r²SCAN+rVV10 single point with band energies (12 atoms, 54 k-points, bands at 39 k-points): 8 s on 16 vCPUs (AMD EPYC).", "r²SCAN+rVV10 single point with band energies (12 atoms, 54 k-points, bands at 11 k-points): 43 s on 4 vCPUs (Intel Xeon).", "r²SCAN+rVV10+SOC single point with band energies (12 atoms, 36 k-points, bands at 12 k-points): 99 s on 16 vCPUs (Intel Xeon).", "Together these used 78 vCPU-minutes."]}}